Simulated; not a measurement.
{"series": "Loss of NHiPr from M(NHiPr)(NMe2)3 as a radical, in the gas", "what_changes": "the central atom, M", "about": "These values are gathered from the members' own records, and the series may have further members that aren't given here. A pair of members is compared in the methods that have both. The methods disagree on it if two put it in opposite orders, each by more than any stated margin, and it's otherwise too close to tell if one is within that margin. Signs are counted likewise. A percentage is null where the mean size is within the margin. Agreement between methods doesn't show that they're right.", "quantities": [{"quantity": "the reaction's enthalpy at 298 K, in kJ/mol", "methods_and_checks": [{"for": ["Zr(NHiPr)(NMe2)3", "Hf(NHiPr)(NMe2)3"], "about": "Single points, in Gaussian bases, on PBE0-D3(BJ) structures, with shared vibrational and spin–orbit terms. CCSD(T) is in a triple-zeta basis, with MP2's correction to quadruple zeta. A member may never have been made. The check that follows covers only the members that are marked as within it. On 30 measured transition metals' bond enthalpies (nearly all to F, Cl or methyl, and none of them to Zr or Hf), ωB97M-V is off by a mean of 18 kJ/mol (4.8%), and passes the marks that were set beforehand."}, {"for": ["Si(NHiPr)(NMe2)3"], "about": "Single points, in Gaussian bases, on PBE0-D3(BJ) structures, with shared vibrational and spin–orbit terms. CCSD(T) is in a triple-zeta basis, with MP2's correction to quadruple zeta. A member may never have been made. The check that follows covers only the members that are marked as within it. On 36 measured main-group bond enthalpies (nearly all to H, halogens or alkyls, and none of them to Ga or In), ωB97M-V is off by a mean of 10 kJ/mol (3.1%), and passes the marks that were set beforehand."}], "members": [{"member": "Zr(NHiPr)(NMe2)3", "ωB97M-V": 399.3, "PBE0-D3(BJ)": 380.2, "r²SCAN-D4": 370.1, "ωB97M(2)": 399.5, "CCSD(T)": 398.0}, {"member": "Hf(NHiPr)(NMe2)3", "ωB97M-V": 426.7, "PBE0-D3(BJ)": 404.7, "r²SCAN-D4": 395.3, "ωB97M(2)": 427.8, "CCSD(T)": 425.0}, {"member": "Si(NHiPr)(NMe2)3", "ωB97M-V": 453.1, "PBE0-D3(BJ)": 421.9, "r²SCAN-D4": 406.2, "ωB97M(2)": 449.9, "CCSD(T)": 445.6}], "agreement": {"margin": 4.0, "all methods": {"on_each_member's_sign": {"agree": 3, "disagree": 0}, "on_each_pair's_order": {"agree": 3, "disagree": 0}}, "PBE0-D3(BJ) against ωB97M-V": {"on_each_member's_sign": {"agree": 3, "disagree": 0}, "on_each_pair's_order": {"agree": 3, "disagree": 0}, "mean_difference": -24.1, "mean_absolute_difference_as_percent_of_the_mean_size": 5.7, "mean_absolute_difference_in_changes_between_members_as_percent_of_their_mean_size": 22.5}, "r²SCAN-D4 against ωB97M-V": {"on_each_member's_sign": {"agree": 3, "disagree": 0}, "on_each_pair's_order": {"agree": 3, "disagree": 0}, "mean_difference": -35.8, "mean_absolute_difference_as_percent_of_the_mean_size": 8.4, "mean_absolute_difference_in_changes_between_members_as_percent_of_their_mean_size": 32.9}, "ωB97M(2) against ωB97M-V": {"on_each_member's_sign": {"agree": 3, "disagree": 0}, "on_each_pair's_order": {"agree": 3, "disagree": 0}, "mean_difference": -0.633, "mean_absolute_difference_as_percent_of_the_mean_size": 0.4, "mean_absolute_difference_in_changes_between_members_as_percent_of_their_mean_size": 8.0}, "CCSD(T) against ωB97M-V": {"on_each_member's_sign": {"agree": 3, "disagree": 0}, "on_each_pair's_order": {"agree": 3, "disagree": 0}, "mean_difference": -3.5, "mean_absolute_difference_as_percent_of_the_mean_size": 0.8, "mean_absolute_difference_in_changes_between_members_as_percent_of_their_mean_size": 11.5}}}, {"quantity": "the length of the bond that breaks, in Å", "methods_and_checks": ["Relaxed in PBE0-D3(BJ), in the DFT code. On 33 measured gas-phase bond lengths, PBE0-D3(BJ) is off by a mean of 0.009 Å (0.5%), and passes the marks that were set beforehand."], "members": [{"member": "Zr(NHiPr)(NMe2)3", "PBE0-D3(BJ)": 2.057}, {"member": "Hf(NHiPr)(NMe2)3", "PBE0-D3(BJ)": 2.041}, {"member": "Si(NHiPr)(NMe2)3", "PBE0-D3(BJ)": 1.715}]}]}